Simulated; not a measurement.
{"formula": "Cs2AgNbS4", "space_group": "Fddd", "property": "orbital make-up of the electronic states", "method": {"name": "r²SCAN+rVV10, with Löwdin's projections of the states", "program": "our DFT code", "known_error": "In our tests on 61 crystals, our DFT code and VASP agreed within 0.05 eV on a centre and 1 point on a share nine times in ten, but another choice of orbitals often changes a share by 10 to 60% of itself, and typically moves a centre by 0.1 eV, or by 0.3 for an early metal's d and 0.7 for a metal's p."}, "notes": ["Our DFT code projects the states on free atoms' orbitals, made orthogonal by Löwdin's method, and our own script averages over energy, so counts and shares are approximate.", "A shell's centre is the mean energy of the middle 80% of its filled states, over all its element's atoms, and its marks are the means around their 10% and 90% points. Its count includes its share of the bonds, so a formally empty shell has one too.", "Energies are from the valence-band top, and states are counted down to −12 eV, or −17 for Cs 5p, Nb 4d and S 3p. A shell may have gaps between its marks, so its centre is a mean and needn't be a level. Weight in a distant band can pull a mark far out, and the centre too.", "The shares of the highest filled and the lowest empty state are means over any states that are degenerate with them. Those within 0.3 eV can differ, since a flatter band nearby can outweigh that state.", "The rest of the states lies in shells that aren't named, such as most elements' outer s, or in no orbital, as between the atoms. Most metals' empty p shells aren't projected on, so their neighbours' counts and shares take in part of that weight.", "The empty d shell of Cs isn't projected on, so the other atoms' shares take in part of that weight.", "These states are calculated without spin–orbit coupling, which would split Cs 5p.", "The remaining notes are on the crystal's structure and ground state.", "A crystal with this formula and space group has been made, but this one began from another, predicted structure, and needn't have the same arrangement of atoms.", "r²SCAN+rVV10 puts Cu's and Ag's filled d levels too high, so such a compound's gap is typically 0.6 to 1.1 eV too narrow, and can close."], "values": {"filled_shells": {"Cs 5p": {"electrons_per_atom": 6.0, "centre_eV": -8.07, "lower_mark_eV": -8.3, "upper_mark_eV": -7.9}, "Ag 4d": {"electrons_per_atom": 9.7, "centre_eV": -3.73, "lower_mark_eV": -4.5, "upper_mark_eV": -1.5}, "Nb 4d": {"electrons_per_atom": 3.9, "centre_eV": null, "lower_mark_eV": null, "upper_mark_eV": -1.9}, "S 3p": {"electrons_per_atom": 4.8, "centre_eV": -2.16, "lower_mark_eV": -4.0, "upper_mark_eV": -0.6}}, "shares_within_0.3_eV_of_the_valence_band_top_percent": {"S 3p": 81, "Ag 4d": 15, "Nb 4d": 2, "the rest": 2}, "shares_within_0.3_eV_of_the_conduction_band_bottom_percent": {"Nb 4d": 57, "S 3p": 29, "Ag 4d": 2, "the rest": 12}, "shares_of_the_highest_filled_state_percent": {"S 3p": 82, "Ag 4d": 14, "Nb 4d": 2, "the rest": 2}, "shares_of_the_lowest_empty_state_percent": {"Nb 4d": 60, "S 3p": 21, "Ag 4d": 1, "the rest": 18}}, "structure": {"origin_choice": 2, "cell": {"a": 5.901, "b": 13.972, "c": 24.26}, "sites": [["Cs", "16g", 0.125, 0.125, 0.3005], ["Ag", "8a", 0.125, 0.125, 0.125], ["Nb", "8b", 0.125, 0.125, 0.625], ["S", "32h", 0.0942, 0.2771, 0.8207]], "relaxed_in": "r²SCAN+rVV10", "starting_structure": "a calculated one from the Alexandria database"}, "ground_state": {"method": "r²SCAN+rVV10", "program": "our DFT code", "energy_above_hull_meV_per_atom": 12, "magnetic_order": "none"}, "notes_on_the_results": {"notes": ["Part of Nb 4d lies far down, among the s bands, which pull its lower mark down to −8.7 eV, and can pull its centre too, which comes out at −3.03 eV, so neither is given as a value.", "The highest energy at which Cs 5p holds most of the states is −7.90 eV, and the next band begins 2.85 eV above that.", "The remaining notes are on the crystal's structure and ground state.", "The crystal lies 12 meV per atom above another structure of this formula, a measured one (COD 4027803) in space group Fddd too but with its atoms arranged differently."]}, "run_times": {"this_property": ["Our DFT code, r²SCAN+rVV10 single point with density of states (16 atoms, 5×5×5 k-mesh, 11×11×11 k-mesh for the density of states): 2.0 min on 16 vCPUs (Intel Xeon)."]}}